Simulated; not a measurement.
{"formula": "Ba2SrMoO6", "space_group": "P2_1/c", "property": "electric field gradients and quadrupole couplings", "method": {"name": "r²SCAN", "program": "dft", "known_error": "In our tests on 74 crystals, 83 quadrupole couplings of various elements lay typically 10% from the measured ones, and within 25% four times in five, though small ones can be far off."}, "notes": ["The gradients are for atoms at rest. Vzz is the tensor's principal value of largest size. A coupling is the size of eQVzz/h, for the isotope's tabulated quadrupole moment Q (Stone, IAEA, INDC(NDS)-0833, 2021). A site's number counts its element's sites in the structure's order.", "The remaining notes are on the crystal's structure and ground state.", "The gap in r²SCAN is typically 20 to 30% too narrow, by our tests."], "caution": "Some of these results are doubtful; see the notes after them.", "values": {"sites": {"Ba": {"Vzz_1e21_V_per_m2": -6.44, "asymmetry": 0.3, "isotope": "137Ba", "quadrupole_coupling_size_MHz": 36.8, "highest_NQR_line_MHz": 18.7}, "Sr": {"Vzz_1e21_V_per_m2": -1.88, "asymmetry": 0.72, "isotope": "87Sr", "quadrupole_coupling_size_MHz": 13.8, "highest_NQR_line_MHz": 2.21}, "Mo": {"Vzz_1e21_V_per_m2": 0.9, "asymmetry": 0.81, "isotope": "95Mo", "quadrupole_coupling_size_MHz": 0.479, "highest_NQR_line_MHz": 0.131}, "O1": {"Vzz_1e21_V_per_m2": -0.77, "asymmetry": 0.64, "Vzz_axis": "at 58° to its shortest bond (to Mo)", "isotope": "17O", "quadrupole_coupling_size_MHz": 0.475, "highest_NQR_line_MHz": 0.133}, "O2": {"Vzz_1e21_V_per_m2": -0.67, "asymmetry": 0.75, "Vzz_axis": "at 37° to its shortest bond (to Mo)", "isotope": "17O", "quadrupole_coupling_size_MHz": 0.418, "highest_NQR_line_MHz": 0.115}, "O3": {"Vzz_1e21_V_per_m2": -0.66, "asymmetry": 0.79, "Vzz_axis": "at 59° to its shortest bond (to Mo)", "isotope": "17O", "quadrupole_coupling_size_MHz": 0.411, "highest_NQR_line_MHz": 0.112}}}, "structure": {"cell": {"a": 6.102, "b": 6.048, "c": 10.448, "beta": 125.04}, "sites": [["Ba", "4e", 0.2572, 0.0186, 0.7512], ["Sr", "2a", 0, 0, 0], ["Mo", "2d", 0.5, 0, 0.5], ["O", "4e", 0.2116, 0.0118, 0.2812], ["O", "4e", 0.298, 0.7023, 0.0367], ["O", "4e", 0.343, 0.2446, 0.5393]], "relaxed_in": "r²SCAN", "starting_structure": "a calculated one from the Alexandria database"}, "ground_state": {"method": "r²SCAN", "program": "dft", "energy_above_hull_meV_per_atom": 0, "magnetic_order": "none"}, "notes_on_the_results": {"notes": ["By Löwdin's projections, O1's p orbital along the axis of Vzz holds 1.65 electrons, and the two across it 1.64 each on average; O2's p orbital along the axis of Vzz holds 1.64 electrons, and the two across it 1.64 each on average; O3's p orbital along the axis of Vzz holds 1.65 electrons, and the two across it 1.64 each on average. These counts move charge from anions to cations, so they compare only between sites with like neighbours, and to about 0.03 electron. In our tests an imbalance of under 0.2 electron followed the gradient poorly.", "Where the asymmetry is near 1, Vzz's sign and axis say little."]}, "run_times": {"this_property": ["r²SCAN single point with electric field gradients (20 atoms, 108 k-points): 10 s on 16 vCPUs (AMD EPYC).", "r²SCAN single point (20 atoms, 108 k-points): 14 s on 16 vCPUs (AMD EPYC).", "Together these used 6.4 vCPU-minutes."]}}